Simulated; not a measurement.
{"formula": "Ca2NbMoO6", "space_group": "P2_1/c", "property": "refractive index and optical absorption", "method": {"name": "r²SCAN+U by independent particles, moved to HSE06's gap, without excitons, local fields, phonons or spin–orbit coupling", "program": "dft", "known_error": "We have no test on magnets, and in our tests on 54 other crystals with direct gaps over 1.2 eV, it missed the refractive index measured below the gap by 3% on average."}, "notes": ["In a magnet one shift for all transitions is crude, and those within an ion's own shell, which colour many such crystals, are missing.", "The onsets share the error of HSE06's gap. In our one test on a magnet of a 4d or 5d metal HSE06's gap was about 2 eV wider than the measured one, and in 44 magnetic insulators of 3d metals it missed by 0.7 eV on average.", "Coordinates of k are in the reciprocal axes of the conventional cell.", "The remaining notes are on the crystal's structure and ground state.", "A non-collinear magnetic order, of which none was calculated, may be lower.", "The gap in r²SCAN+U may be too narrow, but a U on Mo or W can also open a gap in a crystal that is really a metal.", "r²SCAN+U can choose the wrong magnetic order, or give one to a crystal that really has none."], "caution": "Some of these results are doubtful; see the notes after them.", "values": {"refractive_index_at_long_wavelengths": 2.33, "electronic_permittivity": 5.45, "refractive_index_at_589_nm": 2.59, "refractive_index_at_589_nm_by_polarisation": {"at 61° from a": 2.57, "at 26° from c": 2.59, "along b": 2.62}, "birefringence_at_long_wavelengths": 0.029, "birefringence_at_589_nm": 0.049, "abbe_number": null, "onset_of_direct_absorption_at_1_per_μm_eV": 2.46, "onset_above_band_gap_eV": 0.62, "onset_of_direct_absorption_at_10_per_μm_eV": 2.7, "direct_absorption_at_589_nm_per_μm": 0, "efficiency_of_an_ideal_solar_cell_0.5_μm_thick_by_direct_absorption_percent": 9.7}, "structure": {"cell": {"a": 5.483, "b": 5.678, "c": 9.6, "beta": 125.04}, "sites": [["Ca", "4e", 0.2392, 0.0534, 0.7522], ["Nb", "2a", 0, 0, 0], ["Mo", "2d", 0.5, 0, 0.5], ["O", "4e", 0.1351, 0.211, 0.4447], ["O", "4e", 0.2457, 0.6932, 0.4521], ["O", "4e", 0.3414, 0.0365, 0.2422]], "relaxed_in": "r²SCAN+U (U = 2.7 eV on Mo)", "starting_structure": "a guess, made by putting other elements into a known structure and scaling its cell"}, "ground_state": {"method": "r²SCAN+U", "program": "dft", "energy_above_hull_meV_per_atom": 0, "magnetic_order": "antiferromagnetic"}, "notes_on_the_results": {"notes": ["Every transition is moved down by 0.05 eV, which makes the least direct gap 2.11 eV, as in HSE06. The band gap in HSE06 is 1.84 eV, and without phonons nothing is absorbed between the two.", "The transition across r²SCAN+U's least direct gap, at the zone-boundary point k = (0.5, 0.5, −0.5), is forbidden or nearly so: its Kane energy 2|p|²/m is under 0.01 eV. The first transition at that point whose mean Kane energy is 1 eV or more lies 2.35 eV higher.", "Direct absorption that is under 1 per μm, but can still matter in a thick piece, begins at the least direct gap of 2.11 eV.", "The polarisations' onsets lie close together: their spread, from where one reaches 1 per μm to where all do, is 0.06 eV.", "Up to 9 eV, the mean ε₂, smoothed by 0.1 eV, has peaks of 8.3 at 2.9 eV, 7.0 at 5.2 eV and 5.8 at 8.5 eV.", "The mean index rises by 0.5156 from 656 to 486 nm, for an Abbe number of 3.1, which doesn't count, since the crystal absorbs at or near those wavelengths.", "Sunlight (AM1.5G) offers 18.5 mA/cm² above the band gap of 1.84 eV, of which a film 500 nm thick on a mirror, with no reflection at its front, absorbs 6.9 by direct transitions. With only the radiative loss of a perfect absorber with that gap, a film's efficiency would be 9.7%.", "HSE06 can hold up moments and open a false gap in a compound of a 4d or 5d metal that is really a metal, as many ruthenates and molybdates are.", "The remaining notes are on the crystal's structure and ground state.", "In rougher runs, whose k-points may differ, another magnetic order lies only 0.5 meV per Mo above the one that is given, and has a gap in r²SCAN+U that is about 0.3 eV wider."]}, "run_times": {"this_property": ["HSE06 single point with band energies (20 atoms, 36 k-points, bands at 7 k-points, spin-polarised): 57 s on 16 vCPUs (AMD EPYC).", "PBEsol+U single point (20 atoms, 12 k-points, spin-polarised): 11 s on 4 vCPUs (AMD EPYC).", "HSE06 single point (20 atoms, 36 k-points, spin-polarised): 41 s on 16 vCPUs (AMD EPYC).", "r²SCAN+U single point with independent-particle optics (20 atoms, 150 k-points, 75-point k-mesh for the optics, 179 bands, k·p interpolation between the k-points, spin-polarised): 88 s on 16 vCPUs (Intel Xeon).", "r²SCAN+U single point with independent-particle optics (20 atoms, 150 k-points, 1 k-point for the optics, 68 empty bands, spin-polarised): 61 s on 16 vCPUs (AMD EPYC).", "Together these used 67 vCPU-minutes."]}}